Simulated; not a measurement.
{"formula": "YNbCo4B4", "space_group": "P4/mmm", "property": "plasma frequency and Fermi velocity", "method": {"name": "r²SCAN", "program": "The DFT code and BoltzTraP2 26.3.1", "known_error": "In our tests on 28 metals, its plasma frequencies missed the measured ones by 13% in the median and were mostly too high, most of all in the magnets Fe and FeSn, at 1.7 and 2.6 times the measured."}, "notes": ["BoltzTraP2 interpolated the bands from 192 irreducible k-points. The sums over the Fermi surface are at 300 K, without spin–orbit coupling. The plasma frequency is Drude's, unscreened. All electrons are taken to have one mean free path λ, which isn't calculated. Correlations that make electrons heavier are left out.", "The remaining notes are on the crystal's structure and ground state.", "r²SCAN puts the magnetic metals Cr, Fe and Co too low in energy beside many of their compounds, so one that has been made can seem unstable, most of all where that element is among its competing phases."], "values": {"plasma_frequency_eV": 3.78, "rms_fermi_velocity_1e5_m_per_s": 3.13, "resistivity_times_mean_free_path_1e-16_ohm_m2": 11.7, "lowest_plasma_frequency_eV": 3.64, "highest_plasma_frequency_eV": 4.05, "resistivity_times_mean_free_path_along_best_axis_1e-16_ohm_m2": 10.6, "resistivity_times_mean_free_path_along_worst_axis_1e-16_ohm_m2": 12.4}, "structure": {"cell": {"a": 3.457, "c": 8.884}, "sites": [["Y", "1a", 0, 0, 0], ["Nb", "1d", 0.5, 0.5, 0.5], ["Co", "4i", 0, 0.5, 0.2686], ["B", "2g", 0, 0, 0.3943], ["B", "2h", 0.5, 0.5, 0.1617]], "relaxed_in": "r²SCAN", "starting_structure": "a calculated one, made by putting other elements into a structure from the Materials Project or the Crystallography Open Database and relaxing it with the learned potential PET-OMat"}, "ground_state": {"method": "r²SCAN", "program": "dft", "energy_above_hull_meV_per_atom": 42, "magnetic_order": "none"}, "notes_on_the_results": {"notes": ["The plasma frequency is 3.64 eV in the ab plane and 4.05 along c, with a root mean square of 3.78. On their own k-mesh, these sums have 0.59 states per eV and atom at the Fermi level.", "The resistivity times λ is 12.4 × 10⁻¹⁶ Ω m² in the ab plane and 10.6 along c, with a harmonic mean of 11.7."]}, "run_times": {"this_property": ["r²SCAN single point with band energies (10 atoms, 384 k-points, bands at 84 k-points): 12 s on 4 vCPUs (AMD EPYC).", "r²SCAN single point with band energies, 2 runs (10 atoms, 384 k-points): 7 s (bands at 320 k-points) and 8 s (bands at 192 k-points) on 16 vCPUs (AMD EPYC).", "BoltzTraP2, band interpolation and Boltzmann transport, 2 runs (10 atoms, 7 bands): 3 s (84 irreducible k-points) and 3 s (192 irreducible k-points) on 4 vCPUs (AMD EPYC).", "Together these used 5.2 vCPU-minutes."]}}